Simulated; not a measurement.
{"material": "amorphous Ge₃₃Se₃₇S₃₀", "family": "infrared chalcogenide glasses", "design": {"base": "Ge", "second": "S", "second_percent": 30, "third": "Se", "third_percent": 37, "fourth": null, "fourth_percent": 0}, "nominal_atomic_percent": {"Ge": 33.0, "S": 30.0, "Se": 37.0}, "method": "One cell of this glass, which learned potentials quenched from the melt and DFT then relaxed. One cell's values scatter about the glass's. The melts were cooled under a load, which was chosen to bring six trial glasses near their measured densities. So fast a quench leaves more disorder than a real glass has, and the composition may really crystallise or unmix. VASP then calculated the cells in r²SCAN+rVV10 at one k-point, without spin. A cell counts as relaxed if no force is over 0.15 eV/Å. A learned potential proposes how the ions follow a strain or a field, and directions in which it slides are pinned. That can leave one cell's modulus a fifth too high. The moduli are Voigt's averages, an upper bound. Neighbours are counted within 0.4 Å of the sum of their covalent radii but not across four-membered rings, and their means are over the atoms. The mean bond length averages each kind of bond's median. The formation energy is from the elements' crystals and molecules, whose runs had their own cutoff and k-meshes, with no correction. The electrons' responses are plain r²SCAN's. The spectrum is of independent electrons on a finer mesh, with the empty bands raised by HSE06's shift. Tauc's line is fitted where α is 100,000 to 400,000 per cm. The index is at 1550 nm, from that spectrum alone. The index leaves out the defects' absorption, below the Tauc gap or under 0.25 eV in r²SCAN. A nearly gapless cell's index can be a fifth from the others'.", "check_against_measurements": {"summary": "Against measurements on chalcogenide films and glasses, this method's mean error, and its root-mean-square error in a change, were: density 3% low and 4% (32 cases, and 1 with no value); Young's modulus 14% low and 20% (32 cases); index 7% high and 11% (18 cases); dielectric constant κ 4% high and 24% (8 cases, and 2 with no value); Tauc gap 22% low and 29% (27 cases). Over amorphous materials of all sorts, they were 1% high and 2% for 50 bond lengths, and 1% high and 13% for 53 coordination numbers. Between like materials the Tauc gap did no better than predicting no change. There were too few cases to judge dielectric constant κ. No formation energy or thermal conductivity was compared.", "properties": {"density": {"bar": "met", "least_change_taken_as_resolved": "10%"}, "Young's modulus": {"bar": "missed, with an error in a change of 20%, against a bar of 13% and 44% for predicting no change", "least_change_taken_as_resolved": "22%"}, "refractive index": {"bar": "missed, with an error in a change of 11%, against a bar of 3.5% and 22% for predicting no change", "least_change_taken_as_resolved": "13%"}, "mean bond length": {"bar": "missed, with an error in a change of 2.7% among films, against a bar of 2% and 22% for predicting no change", "least_change_taken_as_resolved": "4%"}, "mean coordination number": {"bar": "missed, with an error in a change of 13% (15% among films), against a bar of 10% and 69% for predicting no change", "least_change_taken_as_resolved": "17%"}}, "failed": {"Tauc gap, between like materials": "an error in a change of 29%, against a bar of 9% and 24% for predicting no change"}}, "atoms_in_the_cell": {"Ge": 33, "S": 30, "Se": 37}, "density_g_per_cm3": 3.416, "youngs_modulus_gpa": 13.963, "mean_coordination": 2.66, "mean_bond_length_angstrom": 2.313, "formation_energy_ev_per_atom": -0.242, "static_dielectric_constant": 6.507, "refractive_index": 2.209, "tauc_gap_ev": 1.683, "bulk_modulus_gpa": 10.851, "shear_modulus_gpa": 5.431, "electronic_dielectric_constant": 4.804, "hse06_gap_between_levels_at_gamma_ev": 2.009, "failures": [], "structure_from_the_learned_potential": {"cubic_cell_side_angstrom": 14.415, "positions_angstrom": {"Ge": [[4.703, 9.791, 3.443], [9.561, 4.142, 7.372], [7.628, 6.563, 13.012], [9.384, 6.43, 9.992], [2.49, 11.861, 3.236], [0.591, 13.889, 5.777], [3.26, 0.863, 12.081], [5.939, 6.789, 1.674], [0.973, 1.707, 8.411], [5.627, 13.683, 11.078], [12.825, 7.269, 9.692], [0.286, 12.886, 9.278], [3.32, 4.01, 7.451], [9.942, 11.836, 14.031], [0.138, 14.283, 2.333], [2.91, 11.632, 11.082], [10.049, 12.857, 9.875], [4.682, 4.754, 13.55], [8.223, 10.179, 12.364], [13.676, 7.274, 1.374], [1.376, 4.979, 14.282], [8.772, 1.249, 5.439], [9.506, 9.591, 4.842], [13.279, 4.611, 7.503], [9.275, 14.14, 2.399], [6.43, 5.309, 8.248], [6.399, 1.288, 3.785], [0.111, 9.62, 10.612], [6.691, 9.949, 6.092], [12.119, 14.324, 0.648], [12.03, 8.836, 3.275], [7.632, 11.941, 8.617], [4.019, 3.769, 2.324]], "S": [[8.042, 2.795, 3.989], [13.442, 7.142, 3.6], [9.597, 4.258, 9.6], [4.092, 0.315, 9.939], [2.101, 13.44, 1.743], [9.72, 1.898, 7.319], [10.145, 9.711, 13.374], [5.786, 11.159, 7.745], [5.157, 11.478, 11.079], [7.552, 13.851, 9.771], [12.801, 12.922, 2.262], [7.737, 5.024, 6.449], [7.89, 12.218, 13.194], [2.195, 11.822, 8.921], [10.317, 1.149, 1.061], [13.766, 4.605, 13.403], [2.081, 3.448, 9.237], [4.885, 8.808, 5.441], [13.212, 5.093, 9.692], [10.208, 14.308, 4.43], [9.707, 6.57, 12.203], [0.496, 0.493, 10.236], [10.79, 7.754, 8.908], [13.477, 11.621, 10.654], [5.221, 3.156, 0.57], [2.708, 4.475, 12.567], [5.041, 2.612, 7.237], [4.47, 6.79, 14.405], [9.512, 12.462, 7.593], [0.035, 1.002, 4.244]], "Se": [[0.673, 5.81, 6.454], [8.494, 8.575, 6.724], [4.117, 1.925, 3.824], [9.772, 11.846, 1.953], [13.322, 13.188, 7.344], [2.135, 13.097, 12.681], [6.741, 0.094, 5.803], [0.942, 11.699, 4.986], [4.269, 6.162, 7.755], [5.985, 3.143, 9.168], [11.345, 5.207, 6.221], [5.61, 0.412, 13.056], [1.381, 7.28, 0.398], [2.196, 9.455, 11.69], [6.403, 4.79, 11.966], [1.674, 3.736, 1.891], [14.012, 1.306, 0.536], [1.898, 4.032, 5.552], [2.387, 0.435, 6.964], [7.206, 7.19, 9.477], [12.546, 5.255, 0.703], [14.31, 8.637, 8.452], [13.16, 8.131, 11.852], [7.857, 11.292, 4.53], [2.541, 9.593, 2.512], [6.502, 9.036, 2.108], [9.788, 8.12, 3.021], [13.326, 2.268, 7.361], [4.778, 12.139, 3.728], [6.961, 14.374, 1.92], [11.762, 10.311, 5.103], [4.964, 5.634, 3.497], [12.901, 9.514, 1.169], [6.468, 8.653, 12.697], [7.999, 5.937, 0.854], [11.707, 13.085, 13.098], [8.922, 10.458, 10.054]]}}, "structure_relaxed_by_dft": {"cubic_cell_side_angstrom": 14.508, "positions_angstrom": {"Ge": [[4.737, 9.858, 3.457], [9.616, 4.145, 7.434], [7.641, 6.648, 13.039], [9.437, 6.482, 10.017], [2.543, 11.986, 3.266], [0.578, 14.005, 5.829], [3.251, 0.877, 12.164], [6.001, 6.875, 1.652], [0.99, 1.705, 8.483], [5.63, 13.769, 11.163], [12.902, 7.305, 9.74], [0.319, 12.96, 9.331], [3.33, 4.011, 7.53], [9.978, 11.902, 14.149], [0.135, 14.386, 2.393], [2.923, 11.7, 11.148], [10.044, 12.992, 9.91], [4.717, 4.837, 13.633], [8.264, 10.25, 12.443], [13.737, 7.335, 1.349], [1.398, 5.017, 14.4], [8.851, 1.241, 5.499], [9.548, 9.656, 4.842], [13.342, 4.607, 7.556], [9.344, 14.222, 2.447], [6.482, 5.278, 8.313], [6.475, 1.326, 3.827], [0.118, 9.681, 10.649], [6.747, 9.979, 6.117], [12.209, 14.363, 0.69], [12.09, 8.92, 3.268], [7.675, 11.953, 8.687], [4.087, 3.836, 2.323]], "S": [[8.174, 2.784, 4.012], [13.47, 7.189, 3.581], [9.634, 4.292, 9.666], [4.127, 0.338, 10.006], [2.136, 13.607, 1.814], [9.805, 1.893, 7.386], [10.171, 9.767, 13.499], [5.838, 11.135, 7.814], [5.182, 11.553, 11.141], [7.564, 13.892, 9.812], [12.906, 12.986, 2.324], [7.777, 4.983, 6.493], [7.925, 12.286, 13.292], [2.23, 11.892, 8.973], [10.398, 1.107, 1.079], [13.88, 4.622, 13.528], [2.09, 3.45, 9.324], [4.921, 8.859, 5.454], [13.276, 5.12, 9.752], [10.277, 14.363, 4.488], [9.734, 6.66, 12.242], [0.508, 0.472, 10.3], [10.868, 7.795, 8.936], [13.583, 11.69, 10.7], [5.3, 3.238, 0.565], [2.732, 4.558, 12.663], [5.06, 2.603, 7.312], [4.501, 6.876, 14.498], [9.539, 12.552, 7.641], [14.499, 1.03, 4.302]], "Se": [[0.61, 5.815, 6.468], [8.553, 8.582, 6.701], [4.203, 2.019, 3.864], [9.845, 11.929, 1.985], [13.434, 13.229, 7.394], [2.163, 13.133, 12.764], [6.79, 0.123, 5.851], [0.972, 11.833, 5.007], [4.321, 6.152, 7.83], [6.009, 3.109, 9.237], [11.402, 5.191, 6.269], [5.619, 0.433, 13.132], [1.381, 7.322, 0.436], [2.208, 9.501, 11.713], [6.394, 4.88, 11.997], [1.74, 3.749, 1.902], [14.088, 1.289, 0.563], [1.907, 4.065, 5.622], [2.388, 0.45, 7.004], [7.244, 7.207, 9.501], [12.66, 5.272, 0.732], [14.386, 8.676, 8.493], [13.253, 8.191, 11.898], [7.889, 11.368, 4.582], [2.557, 9.706, 2.55], [6.537, 9.124, 2.098], [9.843, 8.22, 2.99], [13.413, 2.261, 7.457], [4.848, 12.211, 3.727], [7.03, 14.494, 1.955], [11.799, 10.387, 5.113], [5.036, 5.715, 3.482], [12.985, 9.604, 1.159], [6.487, 8.739, 12.738], [8.05, 6.031, 0.79], [11.789, 13.11, 13.236], [9.029, 10.544, 10.143]]}}, "run_times": ["melt and quench on a learned NEP in LAMMPS, and an anneal on PET-MAD-S 1.6, 6 runs (100 atoms): 1,139 to 1,654 s each on 4 vCPUs (AMD EPYC).", "r²SCAN+rVV10 relaxation in VASP, 6 runs (100 atoms): 539 to 1,708 s each on 16 vCPUs (AMD EPYC, Intel Xeon).", "r²SCAN response to a field in VASP, 4 runs (100 atoms): 2,239 to 3,266 s each on 16 vCPUs (AMD EPYC).", "r²SCAN+rVV10 force constants in VASP, 4 runs (100 atoms): 853 to 1,745 s each on 16 vCPUs (AMD EPYC, Intel Xeon).", "r²SCAN+rVV10 elastic constants in VASP, 6 runs (100 atoms): 886 to 1,622 s each on 16 vCPUs (AMD EPYC, Intel Xeon).", "HSE06 levels in VASP, 4 runs (100 atoms): 123 to 199 s each on 16 vCPUs (AMD EPYC, Intel Xeon).", "r²SCAN optical spectrum in VASP, 4 runs (100 atoms): 491 to 810 s each on 16 vCPUs (AMD EPYC)."]}